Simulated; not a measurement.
{"formula": "Rb2AgCdCl5", "space_group": "Cmc2_1", "property": "relaxed structure and formation energy", "method": {"name": "r²SCAN+rVV10", "program": "dft"}, "notes": ["The hull is built from a list of measured and predicted phases of these elements, in the same method. Most of those were relaxed by a learned potential and then loosely by DFT, which in a few left the potential's cell as it was.", "In our tests the cohesive energies of 22 transition metals missed by 0.4 eV per atom on average, and a compound carries its elements' errors in proportion.", "A label such as Rb1 counts that element's sites, in the structure's order.", "The formation energy is relative to bcc Rb, fcc Ag, hcp Cd and Cl₂ molecules.", "Our list of phases has no other structure of this formula, so none was compared.", "r²SCAN+rVV10 puts Cu's and Ag's filled d levels too high, so such a compound's gap is typically 1 to 2 eV too narrow, and can close."], "caution": "Some of these results are doubtful; see the notes after them.", "structure": {"cell": {"a": 4.105, "b": 18.125, "c": 13.231}, "sites": [["Rb", "4a", 0, 0.1087, 0], ["Rb", "4a", 0, 0.1373, 0.3821], ["Ag", "4a", 0, 0.4701, 0.2352], ["Cd", "4a", 0, 0.2084, 0.6738], ["Cl", "4a", 0, 0.0658, 0.6322], ["Cl", "4a", 0, 0.2833, 0.042], ["Cl", "4a", 0, 0.3106, 0.3061], ["Cl", "4a", 0, 0.35, 0.6887], ["Cl", "4a", 0, 0.4924, 0.9132]], "relaxed_in": "r²SCAN+rVV10", "before_relaxation": {"source": "a calculated one from the Alexandria database", "space_group": "Cmc2_1", "cell": {"a": 4.212, "b": 19.265, "c": 13.497}, "sites": [["Rb", "4a", 0, 0.1112, 0], ["Rb", "4a", 0, 0.1315, 0.3813], ["Ag", "4a", 0, 0.4469, 0.2449], ["Cd", "4a", 0, 0.2148, 0.6687], ["Cl", "4a", 0, 0.0781, 0.6396], ["Cl", "4a", 0, 0.2808, 0.0369], ["Cl", "4a", 0, 0.3016, 0.301], ["Cl", "4a", 0, 0.3476, 0.6859], ["Cl", "4a", 0, 0.4977, 0.9104]]}}, "values": {"formation_energy_eV_per_atom": -1.654, "energy_above_hull_meV_per_atom": 25, "cohesive_energy_eV_per_atom": 3.07, "band_gap_eV": 2.68, "gap_is_direct": true, "least_direct_gap_eV": 2.68, "density_g_per_cm3": 3.84, "volume_Å3_per_atom": 27.35, "magnetic_order": "none", "dimensions_of_bonding": 3, "is_polar": true, "nearest_neighbours_Å": {"Ag–Cl": 2.45, "Cd–Cl": 2.57, "Rb–Cl": 3.15}, "neighbours": {"Rb1": "8 Cl at 3.16 to 3.61 Å", "Rb2": "8 Cl at 3.15 to 3.55 Å", "Ag": "5 Cl (3 at 2.45 to 2.55 and 2 at 3.04 to 3.32 Å) [distorted AgCl₅ trigonal bipyramid]", "Cd": "6 Cl at 2.57 to 2.72 Å [CdCl₆ octahedron, angles 81 to 99°]", "Cl1": "2 Ag at 2.55 Å, 1 Cd at 2.64 Å and 2 Rb at 3.55 and 3.61 Å", "Cl2": "2 Cd at 2.70 Å (99° apart) and 3 Rb (1 at 3.21 and 2 at 3.28 Å)", "Cl3": "2 Cd at 2.72 Å (98° apart), 1 Ag at 3.04 Å and 3 Rb (1 at 3.30 and 2 at 3.60 Å)", "Cl4": "1 Cd at 2.57 Å, 4 Rb (2 at 3.29 and 2 at 3.32 Å) and 1 Ag at 3.32 Å", "Cl5": "1 Ag at 2.45 Å and 4 Rb (2 at 3.15 and 2 at 3.16 Å)"}, "shortest_distances_of_other_pairs_Å": {"Ag–Cd": 3.92}, "lowest_mixture_of_other_formulas": [{"formula": "Rb4CdCl6", "space_group": "R-3c", "share_of_atoms": 0.407, "formation_energy_eV_per_atom": -2.092, "structure_is_from": "the Materials Project"}, {"formula": "RbCdCl3", "space_group": "Pnma", "share_of_atoms": 0.37, "formation_energy_eV_per_atom": -1.829, "structure_is_from": "the Materials Project"}, {"formula": "AgCl", "space_group": "Fm-3m", "share_of_atoms": 0.222, "formation_energy_eV_per_atom": -0.673, "structure_is_from": "the Materials Project"}], "energy_above_that_mixture_meV_per_atom": 25}, "notes_on_the_results": {"notes": ["DFT reaches this structure both by itself and after a learned potential has taken the relaxation's first steps. No distortion of lower symmetry was looked for, except any that an order of spins or orbitals brings, so the crystal may be unstable against one.", "The crystal's relaxation moved far from the starting structure.", "Through its 5 Cl, Ag shares edges with 2 Cd, and corners with 2 Ag (Ag–Cl–Ag 107°) and 1 Cd. Through its 6 Cl, Cd shares edges with 2 Ag and 2 Cd, and a corner with 1 Ag. That count leaves out Rb.", "No moments survive from a start with parallel spins.", "The band gap is direct, at Γ. The valence bands are as high at the zone-boundary point k = (0, 1, 0), to within 0.01 eV. Here k is in the reciprocal axes of the conventional cell."], "on_the_method": {"known_error": "On compounds with a large volume per atom in our tests, it missed measured formation enthalpies by 0.06 eV per atom and volumes by 1.7% on average. Its competing phases and elements may have used any of our builds. Put on one zero, their energies agreed within 0.13 meV per atom in nine of ten, but about one magnetic run in fifty ended in another state."}}, "run_times": {"relaxation_and_ground_state": ["The learned potential PET-MAD, first guess at the structure, which DFT may not use (18 atoms): 13 s on 4 vCPUs (AMD EPYC).", "r²SCAN+rVV10 single point, 2 runs (18 atoms, 20 k-points, spin-polarised): 18 to 20 s each on 4 vCPUs (AMD EPYC).", "r²SCAN+rVV10 single point (18 atoms, 80 k-points): 15 s on 16 vCPUs (Intel Xeon).", "r²SCAN+rVV10 relaxation, 2 runs (18 atoms, 20 k-points): 5 s (2 steps) and 9 s (6 steps) on 16 vCPUs (AMD EPYC).", "r²SCAN+rVV10 relaxation (18 atoms, 10 k-points, 6 steps): 33 s on 4 vCPUs (AMD EPYC).", "r²SCAN+rVV10 single point with band energies (18 atoms, 20 k-points, bands at 48 k-points): 23 s on 16 vCPUs (Intel Xeon).", "r²SCAN+rVV10 single point with band energies (18 atoms, 20 k-points, bands at 8 k-points): 30 s on 4 vCPUs (AMD EPYC).", "Together these used 21 vCPU-minutes."]}}